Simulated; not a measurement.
{"formula": "V12CrGa3", "space_group": "Pmmm", "property": "plasma frequency and Fermi velocity", "method": {"name": "r²SCAN", "program": "The DFT code and BoltzTraP2 26.3.1", "known_error": "In our tests on 28 metals, its plasma frequencies missed the measured ones by 13% in the median and were mostly too high, most of all in the magnets Fe and FeSn, at 1.7 and 2.6 times the measured."}, "notes": ["BoltzTraP2 interpolated the bands from 420 irreducible k-points. The sums over the Fermi surface are at 300 K, without spin–orbit coupling. The plasma frequency is Drude's, unscreened. All electrons are taken to have one mean free path λ, which isn't calculated. Correlations that make electrons heavier are left out.", "These are the figures of the magnetic order that is given, and can change much with that order.", "The remaining notes are on the crystal's structure and ground state.", "r²SCAN puts the magnetic metals Cr, Fe and Co too low in energy beside many of their compounds, so one that has been made can seem unstable, most of all where that element is among its competing phases.", "r²SCAN can give a metal moments that are too large, or that the real one lacks, and can choose the wrong order."], "structure": {"cell": {"a": 4.748, "b": 4.757, "c": 9.464}, "sites": [["V", "2i", 0.257, 0, 0], ["V", "2j", 0.2524, 0, 0.5], ["V", "2r", 0, 0.5, 0.1218], ["V", "2r", 0, 0.5, 0.3761], ["V", "4v", 0.5, 0.256, 0.2457], ["Cr", "1f", 0.5, 0.5, 0], ["Ga", "1h", 0.5, 0.5, 0.5], ["Ga", "2q", 0, 0, 0.2498]], "relaxed_in": "r²SCAN", "starting_structure": "a calculated one from the Alexandria database"}, "values": {"plasma_frequency_eV": 2.33, "rms_fermi_velocity_1e5_m_per_s": 1.88, "resistivity_times_mean_free_path_1e-16_ohm_m2": 18.8, "lowest_plasma_frequency_eV": 2.12, "highest_plasma_frequency_eV": 2.44, "resistivity_times_mean_free_path_along_best_axis_1e-16_ohm_m2": 17.3, "resistivity_times_mean_free_path_along_worst_axis_1e-16_ohm_m2": 22.6, "spin_polarisation_of_current_percent": -20}, "ground_state": {"method": "r²SCAN", "program": "dft", "energy_above_hull_meV_per_atom": 30, "magnetic_order": "ferrimagnetic"}, "notes_on_the_results": {"notes": ["The plasma frequency is 2.44 eV along a, 2.41 along b and 2.12 along c, with a root mean square of 2.33.", "The resistivity times λ is 17.3 × 10⁻¹⁶ Ω m² along b, 17.3 along a and 22.6 along c, with a harmonic mean of 18.8.", "The mean plasma frequency is 1.47 eV for the majority spin and 1.80 eV for the minority spin, which add in squares. In these sums the two spins have 0.32 and 0.47 states per eV and atom, with root-mean-square velocities of 1.87 and 1.89 × 10⁵ m/s. With one relaxation time, the current's spin polarisation is 20%, in favour of the minority spin."]}, "run_times": {"this_property": ["r²SCAN single point with band energies, 5 runs (16 atoms, 448 k-points, spin-polarised): from 84 s (bands at 80 k-points) to 2.9 min (bands at 320 k-points) on 16 vCPUs (Intel Xeon), summing to 10 min.", "BoltzTraP2, band interpolation and Boltzmann transport, 3 runs (16 atoms): from 6 s (28 bands, 80 irreducible k-points) to 7 s (27 bands, 420 irreducible k-points) on 4 vCPUs (Intel Xeon), summing to 20 s.", "Together these used 2.7 vCPU-hours."]}}